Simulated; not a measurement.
{"formula": "Y8SiBi3Te4", "space_group": "R-3m", "property": "electric field gradients and quadrupole couplings", "method": {"name": "r²SCAN+rVV10", "program": "dft", "known_error": "In our tests on 74 crystals, 83 quadrupole couplings of various elements lay typically 10% from the measured ones, and within 25% four times in five, though small ones can be far off."}, "notes": ["The gradients are for atoms at rest. Vzz is the tensor's principal value of largest size. A coupling is the size of eQVzz/h, for the isotope's tabulated quadrupole moment Q (Stone, IAEA, INDC(NDS)-0833, 2021, and for Bi arXiv:2503.19488). A site's number counts its element's sites in the structure's order. The gradients are calculated with harder PAW data than usual, which can change the gradients at elements other than Bi by about a tenth.", "Spin–orbit coupling is left out, which can move the gradients at and beside Bi and Te. In our tests it moved some heavy elements' by next to nothing, and Bi's in Bi₂Se₃ by over half."], "caution": "Some of these results are doubtful; see the notes after them.", "structure": {"cell": {"a": 8.738, "c": 21.351}, "sites": [["Y", "6c", 0, 0, 0.2514], ["Y", "18h", 0.1573, 0.8427, 0.0776], ["Si", "3a", 0, 0, 0], ["Bi", "9e", 0.5, 0, 0], ["Te", "3b", 0, 0, 0.5], ["Te", "9d", 0.5, 0, 0.5]], "relaxed_in": "r²SCAN+rVV10", "starting_structure": "a guess, made by putting other elements into a known structure and scaling its cell"}, "values": {"sites": {"Y1": {"Vzz_1e21_V_per_m2": 0.14, "asymmetry": 0.0}, "Y2": {"Vzz_1e21_V_per_m2": -1.42, "asymmetry": 0.14}, "Si": {"Vzz_1e21_V_per_m2": 0.34, "asymmetry": 0.0}, "Bi": {"Vzz_1e21_V_per_m2": 3.69, "asymmetry": 0.17, "Vzz_axis": "at 35° to its shortest bond (to Y)", "isotope": "209Bi", "quadrupole_coupling_size_MHz": 37.6, "highest_NQR_line_MHz": 6.26}, "Te1": {"Vzz_1e21_V_per_m2": -2.88, "asymmetry": 0.0}, "Te2": {"Vzz_1e21_V_per_m2": 2.61, "asymmetry": 0.05}}}, "ground_state": {"method": "r²SCAN+rVV10", "program": "dft", "energy_above_hull_meV_per_atom": 19, "magnetic_order": "none"}, "notes_on_the_results": {"notes": ["By Löwdin's projections, Bi's p orbital along the axis of Vzz holds 1.33 electrons, and the two across it 1.32 each on average. These counts move charge from anions to cations, so they compare only between sites with like neighbours, and to about 0.03 electron. In our tests an imbalance of under 0.2 electron followed the gradient poorly.", "At Y1, Y2, Si, Te1 and Te2, a coarser mesh of k-points may change the gradient by up to a quarter, or by 0.04 × 10²¹ V/m² where it is small."]}, "run_times": {"this_property": ["r²SCAN+rVV10 single point with electric field gradients, 2 runs (16 atoms, 800 eV cutoff): 26 s (6×6×6 k-mesh) and 46 s (432 k-points) on 16 vCPUs.", "r²SCAN+rVV10 single point (16 atoms, 8×8×8 k-mesh): 28 s on 16 vCPUs (AMD EPYC).", "Together these used 27 vCPU-minutes."]}}